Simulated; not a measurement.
{"formula": "CdNpVO6", "space_group": "C2/c", "property": "electric field gradients and quadrupole couplings", "method": {"name": "r²SCAN+U (U = 1 eV on Np and 1 eV on V)", "program": "dft", "known_error": "In our tests on 74 crystals, none a known magnet or with a U, 83 quadrupole couplings lay typically 10% from the measured ones, but small ones can be far off, and in four salts with nearly degenerate d orbitals Fe's Mössbauer splittings were mostly 1.6 to 3 times too large."}, "notes": ["The gradients are for atoms at rest. Vzz is the tensor's principal value of largest size. A coupling is the size of eQVzz/h, for the isotope's tabulated quadrupole moment Q (Stone, IAEA, INDC(NDS)-0833, 2021). A site's number counts its element's sites in the structure's order.", "Spin–orbit coupling is left out, which can move the gradients at and beside Np. In our tests it moved some heavy elements' by next to nothing, and Bi's in Bi₂Se₃ by over half.", "The gradients are those of the magnetic state, whose order, uneven filling of the orbitals or slight distortion can give a site a gradient or an asymmetry that the structure's symmetry forbids. Where it makes a site's atoms differ, the largest is given. An NQR line leaves out the hyperfine field of that order, which would split it.", "The remaining notes are on the crystal's structure and ground state.", "The ground state's moments on neptunium are the spins alone, without the orbital moments that spin–orbit coupling brings. The real moments on neptunium, and their order, may be quite different, or they may vanish.", "With spin–orbit coupling a gap in r²SCAN+U is usually too narrow, so it needn't be nearer the real one than the gap without.", "r²SCAN+U can choose the wrong magnetic order, or give one to a crystal that really has none."], "caution": "Some of these results are doubtful; see the notes after them.", "structure": {"cell": {"a": 4.678, "b": 11.68, "c": 9.458, "beta": 95.64}, "sites": [["Cd", "4a", 0, 0, 0], ["Np", "4e", 0, 0.3188, 0.25], ["V", "4e", 0, 0.5873, 0.25], ["O", "8f", 0.1583, 0.4914, 0.1437], ["O", "8f", 0.1878, 0.169, 0.6154], ["O", "8f", 0.2309, 0.1576, 0.15]], "relaxed_in": "r²SCAN+U (U = 1 eV on Np and 1 eV on V)", "starting_structure": "a calculated one from the Alexandria database"}, "values": {"sites": {"Cd": {"Vzz_1e21_V_per_m2": -10.5, "asymmetry": 0.84}, "Np": {"Vzz_1e21_V_per_m2": null}, "V": {"Vzz_1e21_V_per_m2": -7.15, "asymmetry": 0.32, "Vzz_axis": "at 29° to its shortest bond (to O)", "isotope": "51V", "quadrupole_coupling_size_MHz": 8.99, "highest_NQR_line_MHz": 1.91}, "O1": {"Vzz_1e21_V_per_m2": -5.01, "asymmetry": 0.65, "isotope": "17O", "quadrupole_coupling_size_MHz": 3.1, "highest_NQR_line_MHz": 0.87}, "O2": {"Vzz_1e21_V_per_m2": 3.78, "asymmetry": 0.3, "isotope": "17O", "quadrupole_coupling_size_MHz": 2.34, "highest_NQR_line_MHz": 0.691}, "O3": {"Vzz_1e21_V_per_m2": -2.06, "asymmetry": 0.28, "isotope": "17O", "quadrupole_coupling_size_MHz": 1.28, "highest_NQR_line_MHz": 0.377}}}, "ground_state": {"method": "r²SCAN+U", "program": "dft", "energy_above_hull_meV_per_atom": 77, "magnetic_order": "antiferromagnetic", "kind_of_order_is_decided_in_this_method": false}, "notes_on_the_results": {"notes": ["In 10²¹ V/m², Vzz comes out as −50.0 (asymmetry 0.60) at Np. That isn't given as a value, since the f shell may be partly filled, and this calculation can't be relied on for which of its orbitals are filled.", "By Löwdin's projections, V's d orbitals hold 3.26 electrons, and dxy + dx²−y² − (dxz + dyz)/2 − dz² is −0.13, with z along the axis of Vzz. These counts move charge from anions to cations, so they compare only between sites with like neighbours, and to about 0.03 electron. A positive imbalance makes Vzz more positive, but uneven p orbitals, which aren't counted, often outweigh it.", "Where the asymmetry is near 1, Vzz's sign and axis say little.", "The remaining notes are on the crystal's structure and ground state.", "The crystal's relaxation began in space group P-31c with 18 atoms in the primitive cell, and didn't keep that symmetry.", "The magnetic order is undecided, since a start with parallel spins from this structure ends lower.", "Against the structure on which the magnetic orders were first compared, the lowest one's relaxation strains the crystal by up to 22.9% and shifts atoms by up to 0.80 Å.", "Relaxed from the crystal's structure, a start with parallel spins ends as low or lower, so the magnetic order is in doubt.", "The magnetic order is in doubt, since the runs that ranked the orders may have filled the orbitals differently.", "The electrons with a U may settle in several states, and this is the lowest that a search found in this cell. An order of f orbitals can distort a crystal far more here than it really does.", "The ground state's band edges weren't searched for again with spin–orbit coupling, so its gap with that may be too wide."]}, "run_times": {"this_property": ["r²SCAN+U single point with electric field gradients (36 atoms, 96 k-points, spin-polarised): 97 s on 16 vCPUs (Intel Xeon).", "r²SCAN+U single point (36 atoms, 96 k-points, spin-polarised): 2.5 min on 16 vCPUs (Intel Xeon).", "Together these used 66 vCPU-minutes."]}}